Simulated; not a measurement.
{"formula": "AlN", "space_group": "P6_3mc", "property": "point defect", "of": {"defect": "Ce on Al's site"}, "method": {"name": "DD-RSH-CAM supercell at one k-point, with the atoms relaxed from where r²SCAN left them after a search in PBEsol, and corrected for its size, with r²SCAN's changes of energy in a larger supercell of 156 atoms", "program": "VASP 6.6.1, with our DFT code for the band gap and the permittivities, and pydefect 0.10.1 for the correction", "known_error": "Levels of a 4f shell weren't checked against measurement, but in r²SCAN Eu's lay 1.1 and 2.9 eV nearer the valence band, in two crystals, than an empirical model of spectra puts them; those tests had no larger supercell and no relaxation in the hybrid. This method failed a later check on impurities of many sorts, though it would have passed without the cases in Ge. It missed 6 of 24 measured levels, and we allowed at most a fifth. With each missed one put at a band edge, it was off by 19% of the gap on average, and a guess of mid-gap by 28%. That leaves out 82 more, which it hadn't settled or hadn't been run for. Of the 17 in hosts other than Ge it missed 3, and was off by 14%, against that guess's 25%."}, "notes": ["Charges from +1 to −3 were calculated, in a supercell of 64 atoms whose images lie 9.6 Å apart. There, at one mean-value k-point, away from Γ, VASP relaxed 21 defect structures with PBEsol, and then, with r²SCAN, the best at each charge that the defect held. A relaxation stops, often at its first step in the second functional, once it is predicted to gain under 4 meV more in the first or 8 meV in the second, and that gain is counted. One that runs out of steps may have up to 50 meV left. The size correction (after Kumagai and Oba) uses a static permittivity of 7.7 to 9.1 by axis.", "VASP then relaxed the perfect cell and five of the defect's structures in DD-RSH-CAM, on the same lattice. The perfect cell's atoms hardly moved. The valence-band top is the perfect cell's highest level, moved by r²SCAN's step from its k-point to the true top, and the gap of 6.5 eV is DD-RSH-CAM's by our DFT code. DD-RSH-CAM's share of exact exchange falls from 100% at short range to 24% at long range, which is the inverse of the crystal's electronic permittivity, and is half way between at 0.3 Å.", "Where Ce has a partly filled d or f shell, its levels are less sure, since its starting structures and spins come from semilocal functionals, and a hybrid too can misplace such a shell. Spin–orbit coupling is left out, though it is strong in the f shell of Ce.", "Only the nearest neighbours are listed, so longer bonds may be left out.", "The remaining notes are on the crystal's structure and ground state.", "The gap in r²SCAN is typically 20 to 30% too narrow, by our tests."], "caution": "Some of these results are doubtful; see the notes after them.", "structure": {"cell": {"a": 3.107, "c": 4.979}, "sites": [["Al", "2b", "1/3", "2/3", 0], ["N", "2b", "1/3", "2/3", 0.3816]], "relaxed_in": "r²SCAN", "starting_structure": "a measured one from the Crystallography Open Database"}, "values": {"host_band_gap_eV": 6.47, "stable_charges": [1, 0], "transition_levels": [{"charges": "+1/0", "above_valence_band_eV": 3.14, "below_conduction_band_eV": 3.33}], "capture_of_a_carrier": {"charge_before": 1, "captures": "electron", "zero_phonon_line_eV": 3.33, "relaxation_energy_eV": 0.86, "mean_phonon_energy_meV": 91, "huang_rhys_factor": 9.4, "classical_barrier_to_nonradiative_capture_eV": 1.78, "emission_peak_if_radiative_eV": 2.47, "emission_width_at_300_K_eV": 0.68}}, "ground_state": {"method": "r²SCAN", "program": "our DFT code", "energy_above_hull_meV_per_atom": 0, "magnetic_order": "none"}, "notes_on_the_results": {"notes": ["With r²SCAN, VASP also relaxed the states that are stable or nearly so in a larger supercell, of 156 atoms whose images lie 12.3 Å apart, and corrected them likewise. That changed their energies by −0.04 eV at +1, −0.12 eV at 0 and +0.02 eV at −1. DD-RSH-CAM wasn't run in that cell, and its energies at those charges are given the same changes. A still larger cell might move a level by up to as much again, either way.", "As the Fermi level rises through the gap, the defect's charge goes from +1 to 0. (+1/0) lies 3.14 eV above the valence-band top and 3.33 eV below the conduction-band bottom. No negative state was found to be stable in the gap (though the crossing (0/−1) lies only 0.24 eV inside the conduction band).", "Counting from the valence-band top, the study from r²SCAN's energies, in HSE06's gap of 5.6 eV, has (+1/0) at 2.96 eV; (0/−1) at 5.49 eV. That puts (+1/0) 2.64 eV and (0/−1) 0.11 eV below HSE06's conduction-band bottom.", "At a charge of +1, it has 4 N at 2.14 to 2.19 Å, where Al had 4 N at 1.89 Å. At a charge of 0, with one unpaired electron and 96% of the atoms' spin on one Ce, it has 4 N at 2.24 to 2.29 Å, where Al had 4 N at 1.89 Å.", "The defect's own relaxation in DD-RSH-CAM gained 0.03 eV at +1, 0.01 eV at 0, 0.19 eV at −1, 0.09 eV at −2 and 0.10 eV at −3.", "At a charge of +1 the defect can capture an electron from the conduction-band bottom, which frees 3.33 eV. The atoms then move, by 1.1 amu^½ Å in mass-weighted distance, and give 0.86 eV to phonons, so the emission peaks at 2.47 eV. Of that relaxation, 0.26 eV is the correction for the cell's size, mostly for the ions' polarisation beyond it. The motion and its forces are only those within the cell. By the forces that set off that motion, the phonons' mean energy is 91 meV, and so the Huang–Rhys factor is 9.4. That makes the band 0.66 eV wide at half its height in the cold, and 0.68 eV at 300 K. The two states' parabolas cross 1.8 eV up, which is the classical barrier to capture without light. Any error in DD-RSH-CAM's gap passes into these energies. Stiff modes rule the phonons' mean energy, so the Huang–Rhys factor is a lower bound. This isn't the light of a transition within Ce's own d or f shells, which wasn't calculated. This hybrid's light wasn't checked against measurement.", "The functionals r²SCAN, HSE06 and DD-RSH-CAM agree that this defect can turn positive (a donor level), but not on whether it can also turn negative (an acceptor level): in r²SCAN it is stable at a charge of +1, 0 and −1; in HSE06 and DD-RSH-CAM at +1 and 0. A level counts here however deep it is, and needn't dope the crystal. The one level that can be compared is (+1/0): r²SCAN, HSE06 and DD-RSH-CAM put it 53%, 46% and 49% of the way up their gaps, and differ by 7% of the gap. These results aren't independent: each hybrid starts from r²SCAN's structures and spins and tries no other charge, and r²SCAN takes HSE06's band edges.", "Across a series of dopants on Al's site in this crystal, r²SCAN, HSE06 and DD-RSH-CAM mostly agree on the trend of the levels that all three give as values. Among 11 dopants, 52 pairs of those levels have the same charges and lie at least 5% of the gap apart in some functional, and all three put 49 of these pairs in the same order. That leaves out any level that one of them doesn't settle, on which they may agree less. On whether a dopant can turn positive, negative, both or neither anywhere in the gap, they agree for 10 of the 13 whose stable charges all three give.", "The remaining notes are on the crystal's structure and ground state.", "Only estimates put some other structures of this formula higher, so one may still be lower. They rest partly on a stored DFT result in our DFT code's r²SCAN, and partly on structures that a learned potential relaxed, and DFT didn't."]}, "run_times": {"this_property": ["Our DFT code, r²SCAN DFPT permittivity and Born charges with their ground state (4 atoms, 320 k-points, further k-points of its own for the field's response): 12 s on 4 vCPUs (Intel Xeon).", "Our DFT code, RPA@r²SCAN dielectric matrix at one q-point with its ground state (4 atoms, 18 k-points, 374 empty bands, 150 eV screening cutoff): 3 s on 4 vCPUs (AMD EPYC).", "Our DFT code, DD-RSH-CAM single point (4 atoms, 144 k-points): 3 s on 16 vCPUs (AMD EPYC).", "Our DFT code, r²SCAN single point (4 atoms, 320 k-points): 4 s on 4 vCPUs (AMD EPYC).", "Our DFT code, HSE06 single point (4 atoms, 144 k-points): 3 s on 16 vCPUs (AMD EPYC).", "Our DFT code, r²SCAN single point with band energies (4 atoms, 600 k-points, bands at 4 k-points): 4 s on 4 vCPUs (AMD EPYC).", "Our DFT code, r²SCAN DFPT Γ-point phonons, permittivity and Born charges with their ground state (4 atoms, 320 k-points, further k-points of its own for the field's response): 8 s on 4 vCPUs (Intel Xeon).", "pydefect, finite-size charge corrections, 30 runs: 2 to 4 s each on 4 vCPUs (AMD EPYC), summing to 77 s.", "Its runs, timed or not, include those on the perfect crystal, and the semilocal search for the defect's structures."]}}